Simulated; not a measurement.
{"formula": "MnSO4", "space_group": "F-43m", "property": "orbital make-up of the electronic states", "method": {"name": "r²SCAN+U (U = 1.7 eV on Mn), with Löwdin's projections of the states", "program": "our DFT code", "known_error": "In our tests on eleven compounds of Cr to Ni, VASP's U, which acts on other orbitals than our DFT code's, gave the d states 1 to 9 points more of the valence edge, in one made the lowest empty state another band's, and moved the d states' centre up by up to 0.4 eV and the anion's p down by up to 0.6 in the five where those were compared, while another choice of orbitals often changes a share by 10 to 60% of itself."}, "notes": ["Our DFT code projects the states on free atoms' orbitals, made orthogonal by Löwdin's method, and our own script averages over energy, so counts and shares are approximate.", "A shell's centre is the mean energy of the middle 80% of its filled states, over all its element's atoms, and its marks are the means around their 10% and 90% points. Its count includes its share of the bonds, so a formally empty shell has one too.", "What a shell has below the lowest energy that is counted, as in the 2s bands of N, O and F, is left out, so its count can be short.", "Energies are from the valence-band top, and states are counted down to −12 eV. A shell may have gaps between its marks, so its centre is a mean and needn't be a level. Weight in a distant band can pull a mark far out, and the centre too.", "The U lowers the filled states of the shell that it acts on and raises the empty ones, so these figures depend on its size.", "The shares of the highest filled and the lowest empty state are means over any states that are degenerate with them. Those within 0.3 eV can differ, since a flatter band nearby can outweigh that state.", "The remaining notes are on the crystal's structure and ground state.", "In our tests on oxides of divalent Mn or Ni, the gap in r²SCAN with a U was mostly too narrow, by up to 1.8 eV.", "r²SCAN+U can choose the wrong magnetic order, or give one to a crystal that really has none."], "caution": "Some of these results are doubtful; see the notes after them.", "structure": {"cell": {"a": 8.04}, "sites": [["Mn", "4a", 0, 0, 0], ["S", "4c", 0.25, 0.25, 0.25], ["O", "16e", 0.1445, 0.1445, 0.1445]], "relaxed_in": "r²SCAN+U (U = 1.7 eV on Mn)", "starting_structure": "a calculated one from the Open Quantum Materials Database"}, "values": {"filled_shells": {"Mn 3d": {"electrons_per_atom": 5.2, "centre_eV": -1.47, "lower_mark_eV": -4.6, "upper_mark_eV": -0.1}, "S 3p": {"electrons_per_atom": 1.2, "centre_eV": -6.59, "lower_mark_eV": -7.4, "upper_mark_eV": -3.1}, "O 2p": {"electrons_per_atom": 5.0, "centre_eV": -3.3, "lower_mark_eV": -7.6, "upper_mark_eV": -0.4}}, "shares_within_0.3_eV_of_the_valence_band_top_percent": {"O 2p": 58, "Mn 3d": 39, "the rest": 2}, "shares_within_0.3_eV_of_the_conduction_band_bottom_percent": {"O 2p": 1, "Mn 3d": 1, "the rest": 98}, "shares_of_the_highest_filled_state_percent": {"O 2p": 68, "Mn 3d": 31, "the rest": 1}, "shares_of_the_lowest_empty_state_percent": {"the rest": 99}}, "ground_state": {"method": "r²SCAN+U", "program": "our DFT code", "energy_above_hull_meV_per_atom": 104, "magnetic_order": "antiferromagnetic"}, "notes_on_the_results": {"notes": ["The rest of the states lies in shells that aren't named, such as most elements' outer s, or in no orbital, as between the atoms. At the conduction-band bottom it is so large that the named shells are a poor description. Most metals' empty p shells aren't projected on, so their neighbours' counts and shares take in part of that weight.", "The remaining notes are on the crystal's structure and ground state.", "The crystal lies 104 meV per atom above another structure of this formula, a measured one (COD 1538523) in space group Cmcm."]}, "run_times": {"this_property": ["Our DFT code, r²SCAN+U single point with density of states (12 atoms, 75 k-points, 700-point k-mesh for the density of states, spin-polarised): 20 s on 16 vCPUs (AMD EPYC)."]}}